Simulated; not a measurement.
{"formula": "LaMnRhP2", "space_group": "I-4m2", "property": "plasma frequency and Fermi velocity", "method": {"name": "r²SCAN", "program": "The DFT code and BoltzTraP2 26.3.1", "known_error": "In our tests on 28 metals, its plasma frequencies missed the measured ones by 13% in the median and were mostly too high, most of all in the magnets Fe and FeSn, at 1.7 and 2.6 times the measured."}, "notes": ["BoltzTraP2 interpolated the bands from 2521 irreducible k-points. The sums over the Fermi surface are at 300 K, without spin–orbit coupling, averaged over magnetic domains. The plasma frequency is Drude's, unscreened. All electrons are taken to have one mean free path λ, which isn't calculated. Correlations that make electrons heavier are left out.", "These are the figures of the magnetic order that is given, and can change much with that order.", "The remaining notes are on the crystal's structure and ground state.", "r²SCAN can give a metal moments that are too large, or that the real one lacks, and can choose the wrong order."], "caution": "The crystal's structure or ground state is in some doubt; see the notes after the results.", "structure": {"cell": {"a": 3.95, "c": 11.455}, "sites": [["La", "2a", 0, 0, 0], ["Mn", "2c", 0, 0.5, 0.25], ["Rh", "2d", 0, 0.5, 0.75], ["P", "4e", 0, 0, 0.3659]], "relaxed_in": "r²SCAN", "starting_structure": "a calculated one from the Alexandria database"}, "values": {"plasma_frequency_eV": 1.63, "rms_fermi_velocity_1e5_m_per_s": 1.85, "resistivity_times_mean_free_path_1e-16_ohm_m2": 37.5, "lowest_plasma_frequency_eV": 1.51, "highest_plasma_frequency_eV": 1.85, "resistivity_times_mean_free_path_along_best_axis_1e-16_ohm_m2": 31.5, "resistivity_times_mean_free_path_along_worst_axis_1e-16_ohm_m2": 41.5}, "ground_state": {"method": "r²SCAN", "program": "dft", "energy_above_hull_meV_per_atom": 70, "magnetic_order": "antiferromagnetic"}, "notes_on_the_results": {"notes": ["The plasma frequency is 1.51 eV in the ab plane and 1.85 along c, with a root mean square of 1.63. On their own k-mesh, these sums have 0.53 states per eV and atom at the Fermi level.", "The resistivity times λ is 41.5 × 10⁻¹⁶ Ω m² in the ab plane and 31.5 along c, with a harmonic mean of 37.5.", "The remaining notes are on the crystal's structure and ground state.", "In its magnetic order, a distortion shifts atoms by up to 0.06 Å, which is averaged out in the structure that is given."]}, "run_times": {"this_property": ["r²SCAN single point with band energies, 13 runs (20 atoms, 576 k-points, spin-polarised): from 3.5 min (bands at 122 k-points) to 7.2 min (bands at 420 k-points) on 16 vCPUs (AMD EPYC), summing to 78 min.", "BoltzTraP2, band interpolation and Boltzmann transport, 4 runs (20 atoms, 16 bands): from 4 s (122 irreducible k-points) to 33 s (2,521 irreducible k-points) on 4 vCPUs (AMD EPYC), summing to 48 s.", "Together these used 21 vCPU-hours."]}}